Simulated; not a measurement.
{"formula": "La5Rh3In2", "space_group": "I2_13", "property": "electric field gradients and quadrupole couplings", "method": {"name": "r²SCAN", "program": "dft", "known_error": "In our tests on 74 crystals, 83 quadrupole couplings of various elements lay typically 10% from the measured ones, and within 25% four times in five, though small ones can be far off."}, "notes": ["The gradients are for atoms at rest. Vzz is the tensor's principal value of largest size. A coupling is the size of eQVzz/h, for the isotope's tabulated quadrupole moment Q (Stone, IAEA, INDC(NDS)-0833, 2021). A site's number counts its element's sites in the structure's order.", "Spin–orbit coupling is left out, which can move the gradients at and beside In. In our tests it moved some heavy elements' by next to nothing, and Bi's in Bi₂Se₃ by over half."], "caution": "Some of these results are doubtful; see the notes after them.", "structure": {"cell": {"a": 10.21}, "sites": [["La", "8a", 0.1023, 0.1023, 0.1023], ["La", "12b", 0.4409, 0, 0.25], ["Rh", "12b", 0.8879, 0, 0.25], ["In", "8a", 0.2957, 0.2957, 0.2957]], "relaxed_in": "r²SCAN", "starting_structure": "a guess, made by putting other elements into another crystal's structure, and relaxing or resizing it with learned potentials"}, "values": {"sites": {"La1": {"Vzz_1e21_V_per_m2": -1.71, "asymmetry": 0.0, "isotope": "139La", "quadrupole_coupling_size_MHz": 8.51, "highest_NQR_line_MHz": 1.82}, "La2": {"Vzz_1e21_V_per_m2": 8.12, "asymmetry": 0.99, "isotope": "139La", "quadrupole_coupling_size_MHz": 40.4, "highest_NQR_line_MHz": 7.75}, "Rh": {"Vzz_1e21_V_per_m2": -15.2, "asymmetry": 0.76}, "In": {"Vzz_1e21_V_per_m2": 3.12, "asymmetry": 0.0, "Vzz_axis": "along ⟨111⟩", "isotope": "115In", "quadrupole_coupling_size_MHz": 58.2, "highest_NQR_line_MHz": 9.7}}}, "ground_state": {"method": "r²SCAN", "program": "dft", "energy_above_hull_meV_per_atom": 14, "magnetic_order": "none"}, "notes_on_the_results": {"notes": ["Among the atoms of In, Vzz lies along 4 different directions.", "By Löwdin's projections, In's p orbital along the axis of Vzz holds 0.78 electrons, and the two across it 0.76 each on average. These counts move charge from anions to cations, so they compare only between sites with like neighbours, and to about 0.03 electron. In our tests an imbalance of under 0.2 electron followed the gradient poorly.", "At La1, La2 and Rh, a coarser mesh of k-points may change the gradient by up to a quarter, or by 0.04 × 10²¹ V/m² where it is small.", "Where the asymmetry is near 1, Vzz's sign and axis say little."]}, "run_times": {"this_property": ["r²SCAN single point with electric field gradients, 2 runs (20 atoms): 19 s (6×6×6 k-mesh) and 35 s (8×8×8 k-mesh) on 16 vCPUs (AMD EPYC).", "r²SCAN single point (20 atoms, 6×6×6 k-mesh): 30 s on 16 vCPUs (AMD EPYC).", "Together these used 22 vCPU-minutes."]}}